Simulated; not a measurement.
{"formula": "Sr3Ga2O6", "space_group": "I4/mmm", "property": "electronic permittivity and Born charges", "method": {"name": "HSE06 perturbation theory, with the ions held, on the structure from r²SCAN", "program": "dft", "known_error": "In our tests of HSE06 on 19 crystals without moments, the electronic permittivity was typically 2% from the measured one, and at worst 35% too low."}, "notes": ["The indices and the reflectance, at normal incidence, hold well below the gap and above the vibrations, and the polarisability is by Clausius and Mossotti's relation. A single permittivity is a mean over directions, and the single index and the reflectance follow from the mean electronic permittivity. The principal indices are listed lowest first, and the birefringence is their spread.", "Tensors have x along a and y in the plane of a and b, and a Born tensor is that of the atom at its site's listed position, with a row for each direction of the field. An element's sites are numbered in the structure's order.", "The structure's stability wasn't tested in HSE06.", "The remaining notes are on the crystal's structure and ground state.", "The gap in r²SCAN is typically 20 to 30% too narrow, by our tests."], "values": {"electronic_permittivity": 3.57, "refractive_index": 1.89, "principal_refractive_indices": [1.847, 1.909, 1.909], "birefringence": 0.062, "reflectance_below_the_gap": 0.095, "electronic_polarisability_Å3_per_formula_unit": 16.5, "electronic_permittivity_tensor": [[3.64, 0, 0], [0, 3.64, 0], [0, 0, 3.41]], "born_charges_e": [{"site": "Sr1", "mean": 2.47, "tensor": [[2.14, 0, 0], [0, 2.14, 0], [0, 0, 3.13]]}, {"site": "Sr2", "mean": 2.44, "tensor": [[2.37, 0, 0], [0, 2.37, 0], [0, 0, 2.57]]}, {"site": "Ga", "mean": 3.03, "tensor": [[3.53, 0, 0], [0, 3.53, 0], [0, 0, 2.03]]}, {"site": "O1", "mean": -2.18, "tensor": [[-2.0, 0, 0], [0, -2.0, 0], [0, 0, -2.54]]}, {"site": "O2", "mean": -2.26, "tensor": [[-3.02, 0, 0], [0, -1.95, 0], [0, 0, -1.81]]}]}, "structure": {"cell": {"a": 3.851, "c": 20.17}, "sites": [["Sr", "2a", 0, 0, 0], ["Sr", "4e", 0, 0, 0.1817], ["Ga", "4e", 0, 0, 0.3961], ["O", "4e", 0, 0, 0.3037], ["O", "8g", 0, 0.5, 0.0845]], "relaxed_in": "r²SCAN", "starting_structure": "a calculated one from the Open Quantum Materials Database"}, "ground_state": {"method": "r²SCAN", "program": "dft", "energy_above_hull_meV_per_atom": 16, "magnetic_order": "none"}, "run_times": {"this_property": ["HSE06 single point (11 atoms, 49 k-points): 13 s on 16 vCPUs (AMD EPYC).", "HSE06 DFPT permittivity and Born charges with their ground state (11 atoms, 49 k-points): 2.4 min on 16 vCPUs (AMD EPYC).", "Together these used 41 vCPU-minutes."]}}